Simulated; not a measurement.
{"formula": "CsLuCdTe3", "space_group": "Cmcm", "property": "band gap under pressure", "method": {"name": "r²SCAN+rVV10, from cells of slightly less and more volume with the shape and atoms relaxed, at 0 K", "program": "dft", "known_error": "In our tests of r²SCAN on nine mostly stiff crystals without moments, the gap's dE/d ln V was on average 1.0 eV from the measured one and its dE/dP 7 meV per GPa, though a soft crystal's error per GPa can be many times that."}, "notes": ["The slopes leave out spin–orbit coupling, which can change them.", "The remaining notes are on the crystal's structure and ground state.", "The gap in r²SCAN+rVV10 is typically 20 to 30% too narrow, by our tests.", "With spin–orbit coupling a gap in r²SCAN+rVV10 is usually too narrow, so it needn't be nearer the real one than the gap without."], "caution": "Some of these results are doubtful; see the notes after them.", "values": {"gap_slope_with_pressure_meV_per_GPa": -83.6, "gap_slope_with_log_volume_eV": 1.8, "least_direct_gap_slope_with_log_volume_eV": 0.91, "hydrostatic_bulk_modulus_GPa": 21.6}, "structure": {"cell": {"a": 4.438, "b": 16.738, "c": 11.662}, "sites": [["Cs", "4c", 0, 0.2507, 0.25], ["Lu", "4a", 0, 0, 0], ["Cd", "4c", 0, 0.5422, 0.25], ["Te", "4c", 0, 0.9365, 0.25], ["Te", "8f", 0, 0.3771, 0.5419]], "relaxed_in": "r²SCAN+rVV10", "starting_structure": "a measured one from the Crystallography Open Database"}, "ground_state": {"method": "r²SCAN+rVV10", "program": "dft", "energy_above_hull_meV_per_atom": 0, "band_gap_eV": 1.81, "band_gap_with_spin_orbit_eV": 1.57, "magnetic_order": "none"}, "notes_on_the_results": {"notes": ["With 2% less and more volume (steps of 0.02 in ln V), and the shape and atoms relaxed, the pressure changes by +0.45 and −0.41 GPa, which is a bulk modulus of 21.6 GPa. Each 1% of volume changes a by 0.21%, b by 0.58% and c by 0.21%.", "The r²SCAN+rVV10 gap changes by −38 meV when squeezed and by +34 meV when stretched, so dE/d ln V is 1.80 eV and dE/dP is −83.6 meV per GPa.", "The least direct gap changes by −19 meV when squeezed and by +17 meV when stretched, so its dE/d ln V is 0.91 eV and its dE/dP is −42.3 meV per GPa.", "A slope of under 1 eV in the volume is within the method's error, so even its sign is unsure."]}, "run_times": {"this_property": ["r²SCAN+rVV10 relaxation in a fixed cell, 6 runs (12 atoms, 120 k-points): from 12 s (1 step) to 27 s (4 steps) on 16 vCPUs (AMD EPYC), summing to 2.0 min.", "r²SCAN+rVV10 single point with band energies, 3 runs (12 atoms, 24 k-points, bands at 54 k-points): 11 to 18 s each on 16 vCPUs (AMD EPYC), summing to 41 s.", "Together these used 43 vCPU-minutes."]}}